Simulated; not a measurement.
{"formula": "La2Rh4AgSb3", "space_group": "P-4m2", "property": "relaxed structure and formation energy", "method": {"name": "r²SCAN", "program": "dft", "known_error": "On compounds other than oxides and halides in our tests, it missed measured formation enthalpies by 0.06 eV per atom and volumes by 1.6% on average. Its competing phases and elements may have used any of our builds. Put on one zero, their energies agreed within 0.13 meV per atom in nine of ten, but about one magnetic run in fifty ended in another state."}, "notes": ["A learned potential took the relaxation's first steps, and DFT finished it. No distortion of lower symmetry was looked for, except any that an order of spins or orbitals brings, so the crystal may be unstable against one.", "The values with spin–orbit coupling rest on a further run, with no atom moved. All the others leave it out.", "The hull is built from a list of measured and predicted phases of these elements, in the same method. Most of those were relaxed by a learned potential and then loosely by DFT, which in a few left the potential's cell as it was.", "In our tests the cohesive energies of 22 transition metals missed by 0.4 eV per atom on average, and a compound carries its elements' errors in proportion.", "The states at the Fermi level are averaged over about 0.1 eV.", "A label such as Rh1 counts that element's sites, in the structure's order.", "The formation energy is relative to double hcp La, fcc Rh, fcc Ag and rhombohedral Sb.", "Our list of phases has no other structure of this formula, so none was compared."], "structure": {"cell": {"a": 4.395, "c": 11.006}, "sites": [["La", "2g", 0, 0.5, 0.2596], ["Rh", "1a", 0, 0, 0], ["Rh", "1b", 0.5, 0.5, 0], ["Rh", "2g", 0, 0.5, 0.6382], ["Ag", "1c", 0.5, 0.5, 0.5], ["Sb", "1d", 0, 0, 0.5], ["Sb", "2g", 0, 0.5, 0.8684]], "relaxed_in": "r²SCAN", "before_relaxation": {"source": "a calculated one from the Alexandria database", "space_group": "P-4m2", "cell": {"a": 4.382, "c": 11.232}, "sites": [["La", "2g", 0, 0.5, 0.2608], ["Rh", "1a", 0, 0, 0], ["Rh", "1b", 0.5, 0.5, 0], ["Rh", "2g", 0, 0.5, 0.6422], ["Ag", "1c", 0.5, 0.5, 0.5], ["Sb", "1d", 0, 0, 0.5], ["Sb", "2g", 0, 0.5, 0.8686]]}}, "values": {"formation_energy_eV_per_atom": -0.823, "energy_above_hull_meV_per_atom": 0, "cohesive_energy_eV_per_atom": 4.84, "band_gap_eV": 0.0, "states_at_fermi_level_per_eV_per_atom": 0.43, "unenhanced_sommerfeld_coefficient_mJ_per_K2_per_mol_of_atoms": 1.02, "density_g_per_cm3": 9.08, "volume_Å3_per_atom": 21.26, "magnetic_order": "none", "formation_energy_with_spin_orbit_eV_per_atom": -0.82, "band_gap_with_spin_orbit_eV": 0.0, "states_at_fermi_level_with_spin_orbit_per_eV_per_atom": 0.43, "dimensions_of_bonding": 3, "is_polar": false, "nearest_neighbours_Å": {"Rh–Sb": 2.53, "Rh–Ag": 2.67, "La–Rh": 3.31}, "neighbours": {"La": "8 Rh (4 at 3.31 and 4 at 3.60 Å), 6 Sb (4 at 3.41 and 2 at 3.44 Å) and 2 Ag at 3.44 Å", "Rh1 and Rh2": "4 Sb at 2.63 Å, 4 Rh at 3.11 Å and 4 La at 3.60 Å", "Rh3": "3 Sb (1 at 2.53 and 2 at 2.67 Å), 2 Ag at 2.67 Å and 4 La at 3.31 Å", "Ag": "4 Rh at 2.67 Å, 4 Sb at 3.11 Å and 4 La at 3.44 Å [distorted cuboctahedron]", "Sb1": "4 Rh at 2.67 Å, 4 Ag at 3.11 Å and 4 La at 3.44 Å [distorted cuboctahedron]", "Sb2": "5 Rh (1 at 2.53 and 4 at 2.63 Å) and 4 La at 3.41 Å"}, "lowest_mixture_of_other_formulas": [{"formula": "LaRh3Sb2", "space_group": "C2/m", "share_of_atoms": 0.6, "formation_energy_eV_per_atom": -0.821, "structure_is_from": "Alexandria"}, {"formula": "LaRhSb", "space_group": "Pnma", "share_of_atoms": 0.3, "formation_energy_eV_per_atom": -1.1, "structure_is_from": "the Materials Project"}, {"formula": "Ag", "share_of_atoms": 0.1}], "energy_above_that_mixture_meV_per_atom": 0}, "notes_on_the_results": {"notes": ["No lower state came from starting with parallel or opposed spins."]}, "run_times": {"relaxation_and_ground_state": ["The learned potential PET-MAD, first guess at the structure, which DFT may not use (10 atoms): 16 s on 4 vCPUs (AMD EPYC).", "r²SCAN single point, 8 runs: from 12 s (10 atoms, 144 k-points, light settings) to 54 s (20 atoms, 72 k-points, spin-polarised, light settings) on 4 vCPUs (AMD EPYC), summing to 3.6 min.", "r²SCAN single point, 2 runs (20 atoms, 72 k-points, spin-polarised, light settings): 29 s each on 16 vCPUs (AMD EPYC).", "r²SCAN relaxation (10 atoms, 196 k-points, 6 steps): 17 s on 16 vCPUs (AMD EPYC).", "r²SCAN single point with band energies (10 atoms, 200 k-points, bands at 121 k-points): 13 s on 16 vCPUs (AMD EPYC).", "r²SCAN single point with density of states (10 atoms, 147 k-points, 1,176-point k-mesh for the density of states): 13 s on 16 vCPUs (AMD EPYC).", "r²SCAN+SOC single point with density of states (10 atoms, 147 k-points, 1,176-point k-mesh for the density of states): 36 s on 16 vCPUs (AMD EPYC).", "Together these used 52 vCPU-minutes."]}}